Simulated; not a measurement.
{"formula": "Ti2V3Al2", "space_group": "C2/m", "property": "magnetic ground state among collinear orders", "method": {"name": "r²SCAN", "program": "dft", "known_error": "On metals of V to Ni other than oxides and halides in our tests, it told rightly whether a magnet has a net moment or is an antiferromagnet in 82 of 96, made strong magnets' net moments 14% too large on average, and gave moments to 13 of 22 that have no magnetic order. Its competing phases and elements may have used any of our builds. Put on one zero, their energies agreed within 0.13 meV per atom in nine of ten, but about one magnetic run in fifty ended in another state."}, "notes": ["The moments are spins alone, and a site's is that within a sphere whose radius is about 0.4 of its atom's shortest bond.", "A label such as V1 counts that element's sites, in the structure's order.", "Plain r²SCAN's moments in the antiferromagnetic metals that we tested were about right where the measured ones are large, but 1 to 2 μB too high where those are about 2 μB or less. Plain r²SCAN also gives moments, small or large, to many metals that have no magnetic order.", "r²SCAN's large moments on V made several metals' volumes over 5% too large in our tests."], "caution": "Some of these results are doubtful; see the notes after them.", "values": {"magnetic_order": "antiferromagnetic", "kind_of_order_is_decided_in_this_method": true, "net_moment_μB_per_formula_unit": 0.0, "site_moments_μB": {"Ti": [0.42, -0.42], "V1": [1.72, -1.72], "V2": [1.77, -1.77]}, "list_of_orders": [{"order": "the ground state's order (spins opposed in none of the V2–V2 pairs at 2.54 Å, all of the V1–V2 pairs at 2.56 Å, all of the Ti–V2 pairs at 2.64 Å, none at 2.66 Å and none of the Ti–V1 pairs at 2.72 Å)", "energy_meV_per_magnetic_atom": -57}, {"order": "spins opposed in none of the V2–V2 pairs at 2.54 Å, all of the V1–V2 pairs at 2.56 Å, none of the Ti–V2 pairs at 2.64 Å, none at 2.66 Å and all of the Ti–V1 pairs at 2.72 Å", "energy_meV_per_magnetic_atom": 0}, {"order": "spins opposed in all of the V2–V2 pairs at 2.54 Å, all of the V1–V2 pairs at 2.56 Å, none of the Ti–V2 pairs at 2.64 Å, none at 2.66 Å and none of the Ti–V1 pairs at 2.72 Å (0.6 μB on Ti)", "energy_meV_per_magnetic_atom": 36}]}, "structure": {"cell": {"a": 9.263, "b": 4.384, "c": 5.316, "beta": 92.38}, "sites": [["Ti", "4i", 0.2799, 0, 0.1652], ["V", "2a", 0, 0, 0], ["V", "4i", 0.1322, 0, 0.5912], ["Al", "4i", 0.4211, 0, 0.713]], "relaxed_in": "r²SCAN", "starting_structure": "a calculated one from the Alexandria database"}, "ground_state": {"method": "r²SCAN", "program": "dft", "energy_above_hull_meV_per_atom": 43}, "notes_on_the_results": {"notes": ["By their coarse meshes of k-points, the list's energies can be several meV off.", "Spins are opposed in all of the V1–V2 pairs at 2.54 Å and in none of the V2–V2 pairs at 2.60 Å. The spins form alternating (1 0 −1) layers, 2.3 Å apart.", "This is the lowest state found from 14 collinear starts. The list's distances and energies, per V, are from rougher runs with fewer k-points, on the structure relaxed from parallel spins. With the two compared states relaxed and with the full k-points, this state lies 68 meV per V below the state that parallel spins led to. Some spins of a parallel start turned over by themselves, so there is no relaxed parallel state to compare with. The list leaves out further states, from +40 up."]}}